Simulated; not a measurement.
{"formula": "Ag2HgSiTe4", "space_group": "I-42m", "property": "band gap", "method": {"name": "HSE06, without phonons or spin–orbit coupling, but for the values that name the coupling", "program": "dft", "known_error": "In our tests on 80 compounds of Cu or Ag, HSE06 missed the measured gap by 0.35 eV on average, and was usually too narrow."}, "notes": ["The change that spin–orbit coupling makes to the gap is from HSE06 made self-consistent with it."], "caution": "Some of these results are doubtful; see the notes after them.", "structure": {"cell": {"a": 6.281, "c": 12.567}, "sites": [["Ag", "4d", 0, 0.5, 0.25], ["Hg", "2a", 0, 0, 0], ["Si", "2b", 0, 0, 0.5], ["Te", "8i", 0.227, 0.227, 0.3779]], "relaxed_in": "r²SCAN+rVV10", "starting_structure": "a calculated one, made by putting other elements into a structure from the Materials Project or the Crystallography Open Database and relaxing it with the learned potential PET-OMat"}, "values": {"band_gap_eV": 0.68, "gap_type": "direct", "valence_top_at": "Γ", "conduction_bottom_at": "Γ", "least_direct_gap_eV": 0.68, "band_gap_with_spin_orbit_eV": 0.44, "least_direct_gap_with_spin_orbit_eV": 0.44}, "ground_state": {"method": "r²SCAN+rVV10", "program": "dft", "energy_above_hull_meV_per_atom": 15, "band_gap_eV": 0.22, "band_gap_with_spin_orbit_eV": 0.0, "magnetic_order": "none"}, "notes_on_the_results": {"notes": ["In so narrow a gap the coupling may have inverted the bands, which this calculation doesn't check."]}, "run_times": {"this_property": ["HSE06 single point with band energies, 2 runs (8 atoms, 75 k-points): 62 s (bands at 2 k-points) and 65 s (bands at 3 k-points) on 16 vCPUs.", "HSE06 single point (8 atoms, 75 k-points): 40 s on 16 vCPUs (Intel Xeon).", "HSE06+SOC single point (8 atoms, 75 k-points): 5.5 min on 16 vCPUs (AMD EPYC).", "HSE06+SOC single point with band energies (8 atoms, 75 k-points, bands at 3 k-points): 4.2 min on 32 vCPUs (AMD EPYC).", "Together these used 4.5 vCPU-hours."]}}